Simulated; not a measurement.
{"molecule": "EtNH2", "what": "How ethylamine ionises, takes up an electron and breaks into ions, in the gas", "formula": "C2H7N", "smiles": "CCN", "about": "Each species is calculated as one molecule in vacuum, in its lowest form found. Molecules are chosen to fill series, and some have never been made.", "series": ["The ions of the primary amines RNH2, in the gas", "The ions of alkylamines, in the gas", "Ions by the loss of CH3 from the primary amines RNH2, in the gas", "Ions by the loss of CH3 from alkylamines, in the gas", "Ions by the loss of NH2 from the primary amines RNH2, in the gas", "Ions by the loss of H from the primary amines RNH2, in the gas", "Ions by the loss of H from alkylamines, in the gas"], "method": {"program": "PySCF 2.15.1, with density fitting. Our own code converges most of its orbitals, by direct minimisation, moves the atoms, and does some of its sums in a faster order.", "structures": "Relaxed in ωB97X-D3(BJ) and def2-TZVP (def2-SVP on C and H past 12 atoms), with core potentials beyond Kr, and with diffuse s and p functions for an anion. Differences of its forces gave the harmonic vibrations. Hirshfeld's charges and spins rest on spherical, spin-restricted Hartree–Fock atoms in their ground configurations, with fractional fillings.", "search": "A neutral's shapes, conformers and spins were searched with the learned potential OrbMol-v2, and then with DFT. Each ion was relaxed in its likely spins, first in def2-SVP, from the neutral's structure, from forms that the potential proposed and, with up to 8 atoms, from stretched and bent ones. It's the lowest form that any start reached, even if its bonds changed. Other isomers weren't searched for, and may lie lower.", "energies": "Differences of single points on those structures, with all electrons and scalar relativity (X2C), in x2c-TZVPPall with diffuse s, p and d functions (on H, x2c-TZVPall with a diffuse s). Each electronic state is the lowest found in ωB97X-D3(BJ), and the other methods start from it. Open shells are unrestricted, and so is a singlet where that was found to lower it. The main method is ωB97M-V, whose VV10 term is added after convergence, and B2GP-PLYP is a double hybrid. Each species has the spin that is lowest in ωB97M-V, unless all three other functionals put another lower. PBE0, and r²SCAN more so, tend to spread a hole or an extra electron too widely, which makes such ions too stable. An anion counts only if it holds its electron, in ωB97M-V and at its own structure, since the energy of one that doesn't depends on the basis.", "CCSD(T)": "On BHandHLYP's determinant of the same state, in x2c-QZVPPall with diffuse s to f functions (on H, x2c-TZVPPall with diffuse s and p). The empty orbitals are cut to the natural ones with fillings over about 10⁻⁴, and MP2 adds the rest. The valence is correlated, with the outer core of groups 1 to 12 and the filled d shell of groups 13 and 14. It isn't extrapolated to a complete basis.", "shared_terms": "Every method's value includes the same spin–orbit shift, from two-component X2C with Boettger's screening, in a split-valence basis, with 30% exact and 70% non-collinear Slater exchange, whose spin part is scaled where a transition metal's spin would otherwise change. In tests that scaling itself lowered a state by up to 0.14 eV (2% of an ionisation energy), and which states had it isn't recorded. The shift can also miss much of a degenerate level's lowering, which matters most in small radicals of heavy metals. Adiabatic values and thresholds are for 0 K, with the same unscaled zero-point energies. Vertical ones have none. An affinity is positive where the anion lies below the neutral.", "neutrals_whose_search_was_refined_in_PBE0-D3(BJ)_in_dft": ["EtNH2", "CH3", "C2H5", "NH2", "NHEt"]}, "checks_against_measurements": ["On 58 measured vertical ionisation energies of main-group molecules (all closed-shell, and mostly halides, hydrides and organics), ωB97M-V is off by a mean of 0.14 eV (1.3%), which passes the limit of 3% that was set beforehand, as do its trends. Its mean signed error is -0.7%, and its largest is 0.64 eV. Its differences between related molecules are 8% off, and 123 of the 123 that are clearly not zero have the right sign. The other methods' mean errors are PBE0-D3(BJ) 2.6% on 58, r²SCAN-D4 3.9% on 58, B2GP-PLYP-D3(BJ) 1.5% on 58, CCSD(T) 0.8% on 57.", "On 34 measured adiabatic ionisation energies of main-group molecules (mostly small hydrides, halides and alkyls, and none of Ga, In, Sn or Zn), ωB97M-V is off by a mean of 0.16 eV (1.6%), which passes the limit of 3% that was set beforehand, as do its trends. Its mean signed error is -1.5%, and its largest is 0.49 eV. Its differences between related molecules are 6% off, and 62 of the 63 that are clearly not zero have the right sign. The other methods' mean errors are PBE0-D3(BJ) 2.0% on 52, r²SCAN-D4 2.6% on 52, B2GP-PLYP-D3(BJ) 1.4% on 52, CCSD(T) 0.7% on 52. Cases that ωB97M-V was probably fitted to don't count for it.", "On 16 measured thresholds of dissociative ionisation (of halomethanes, three hydrides and three carbonyls), ωB97M-V is off by a mean of 0.25 eV (2.1%), which passes the limit of 3% that was set beforehand, as do its trends. Its mean signed error is -2.1%, and its largest is 0.86 eV. Its differences between related molecules are 8% off, and 20 of the 21 that are clearly not zero have the right sign. The other methods' mean errors are PBE0-D3(BJ) 0.8% on 16, r²SCAN-D4 2.1% on 16, B2GP-PLYP-D3(BJ) 4.0% on 16, CCSD(T) 1.0% on 14.", "Vertical affinities and the other thresholds have no check of their own."], "check_of_the_search": "120 of these molecules, of up to 25 atoms, were drawn at random and calculated again from other starts, with twice the search. Of 63 main-group ones, 59 kept their ionisation energies and adiabatic affinity within 0.05 eV (about 0.5% of an ionisation energy), and in 1 a value changed by over 0.2 eV or only one search found the ion. Of 57 with a transition metal, 54 kept their ionisation energies and adiabatic affinity within 0.05 eV (about 0.5% of an ionisation energy), and in none a value changed by over 0.2 eV or only one search found the ion.", "check_in_a_second_code": "Psi4 1.11 repeated ωB97M-V's single points for 56 small molecules drawn at random, from its own first guess and with no search for the electronic state. Of 99 adiabatic ionisation energies and affinities, 88 agree within 0.02 eV (about 0.2% of an ionisation energy, or 1% of an affinity), and 9 differ by over 0.1 eV. In 8 of those Psi4's total energies are the higher, as they would be if it stopped in a higher state. The median difference is 0.3 meV. ", "ionisation": {"vertical_ionisation_energy": {"eV": {"ωB97M-V": 9.49, "PBE0-D3(BJ)": 9.32, "r²SCAN-D4": 9.22, "B2GP-PLYP-D3(BJ)": 9.46, "CCSD(T)": 9.55}, "agreement": "They agree on its sign, and span 0.33 eV (3% of ωB97M-V's).", "of_which_eV": {"spin–orbit": 0.0}}, "adiabatic_ionisation_energy": {"eV": {"ωB97M-V": 8.72, "PBE0-D3(BJ)": 8.58, "r²SCAN-D4": 8.48, "B2GP-PLYP-D3(BJ)": 8.73, "CCSD(T)": 8.84}, "agreement": "They agree on its sign, and span 0.36 eV (4% of ωB97M-V's).", "of_which_eV": {"zero-point": -0.08, "spin–orbit": 0.0}}, "the_ion's_relaxation_from_the_neutral's_structure_in_ωB97M-V_eV": -0.69, "the_orbital_that_is_emptied_in_ωB97M-V": {"percent_on": {"N 2p": 75, "C 2p": 12, "N 2s": 5, "H 1s": 5}, "rms_radius_Å": 1.4, "without_that_electron_it_is_a": "doublet"}}, "attachment": {"notes": ["At the neutral's structure, EtNH2⁻ isn't bound in these calculations, so no vertical affinity is given.", "No form of EtNH2⁻ was found that holds its electron and lies less than 1 eV above EtNH2, in ωB97X-D3(BJ) and without zero-point energy."]}, "breaking": {"a_threshold_is": "The least energy that an electron has to bring, for two parts at rest in their lowest forms. An ion can appear later than that, since no barrier or rate of breaking is calculated, and attachment happens only at the molecule's resonances, which aren't calculated either. A negative threshold means that the step gives out energy. To break a bond into neutrals or an ion pair, an electron usually has to excite the molecule first, which can take several eV more than the energy given. Only the breaks that are listed were calculated, and another, such as one within a ligand or the loss of H2 or HX, may need less.", "breaks": [{"parts": [{"species": "CH2NH2", "name": "aminomethyl radical", "spins": {"CH2NH2": "doublet", "CH2NH2⁺": "singlet", "CH2NH2⁻": "singlet"}, "in_ωB97M-V_eV": {"adiabatic ionisation energy": 6.24, "adiabatic electron affinity": -0.55}}, {"species": "CH3", "name": "methyl radical", "spins": {"CH3": "doublet", "CH3⁺": "singlet", "CH3⁻": "singlet"}, "in_ωB97M-V_eV": {"adiabatic ionisation energy": 9.74, "adiabatic electron affinity": 0.05}}], "thresholds": [{"bond dissociation energy at 0 K": "EtNH2 → CH2NH2 + CH3", "eV": {"ωB97M-V": 3.47, "PBE0-D3(BJ)": 3.37, "r²SCAN-D4": 3.12, "B2GP-PLYP-D3(BJ)": 3.37, "CCSD(T)": 3.48}, "agreement": "They agree on its sign, and span 0.36 eV (10% of ωB97M-V's).", "of_which_eV": {"zero-point": -0.36, "spin–orbit": 0.0}}, {"dissociative ionisation": "e⁻ + EtNH2 → CH2NH2⁺ + CH3 + 2 e⁻", "eV": {"ωB97M-V": 9.71, "PBE0-D3(BJ)": 9.76, "r²SCAN-D4": 9.58, "B2GP-PLYP-D3(BJ)": 9.62, "CCSD(T)": 9.7}, "agreement": "They agree on its sign, and span 0.18 eV (2% of ωB97M-V's).", "of_which_eV": {"zero-point": -0.24, "spin–orbit": 0.0}, "dissociation_energy_of_EtNH2⁺_into_these_in_ωB97M-V_eV": 0.99}, {"dissociative ionisation": "e⁻ + EtNH2 → CH2NH2 + CH3⁺ + 2 e⁻", "eV": {"ωB97M-V": 13.21, "PBE0-D3(BJ)": 13.36, "r²SCAN-D4": 13.27, "B2GP-PLYP-D3(BJ)": 13.14, "CCSD(T)": 13.29}, "agreement": "They agree on its sign, and span 0.22 eV (2% of ωB97M-V's).", "of_which_eV": {"zero-point": -0.32, "spin–orbit": 0.0}, "dissociation_energy_of_EtNH2⁺_into_these_in_ωB97M-V_eV": 4.48}, {"dissociative attachment": "e⁻ + EtNH2 → CH2NH2⁻ + CH3", "eV": {"ωB97M-V": 4.02, "PBE0-D3(BJ)": 4.08, "r²SCAN-D4": 3.85, "B2GP-PLYP-D3(BJ)": 4.0, "CCSD(T)": 3.97}, "agreement": "They agree on its sign, and span 0.23 eV (6% of ωB97M-V's).", "of_which_eV": {"zero-point": -0.41, "spin–orbit": 0.0}}, {"dissociative attachment": "e⁻ + EtNH2 → CH2NH2 + CH3⁻", "eV": {"ωB97M-V": 3.42, "PBE0-D3(BJ)": 3.44, "r²SCAN-D4": 3.25, "B2GP-PLYP-D3(BJ)": 3.42, "CCSD(T)": 3.43}, "agreement": "They agree on its sign, and span 0.19 eV (6% of ωB97M-V's).", "of_which_eV": {"zero-point": -0.39, "spin–orbit": 0.0}}, {"ion pair": "e⁻ + EtNH2 → CH2NH2⁺ + CH3⁻ + e⁻", "eV": {"ωB97M-V": 9.65, "PBE0-D3(BJ)": 9.83, "r²SCAN-D4": 9.71, "B2GP-PLYP-D3(BJ)": 9.67, "CCSD(T)": 9.65}, "agreement": "They agree on its sign, and span 0.18 eV (2% of ωB97M-V's).", "of_which_eV": {"zero-point": -0.27, "spin–orbit": 0.0}}]}, {"parts": [{"species": "C2H5", "name": "ethyl radical", "spins": {"C2H5": "doublet", "C2H5⁺": "singlet", "C2H5⁻": "singlet"}, "in_ωB97M-V_eV": {"adiabatic ionisation energy": 7.99, "adiabatic electron affinity": -0.24}}, {"species": "NH2", "name": "amino radical", "spins": {"NH2": "doublet", "NH2⁺": "triplet", "NH2⁻": "singlet"}, "in_ωB97M-V_eV": {"adiabatic ionisation energy": 11.11, "adiabatic electron affinity": 0.67}}], "thresholds": [{"bond dissociation energy at 0 K": "EtNH2 → C2H5 + NH2", "eV": {"ωB97M-V": 3.59, "PBE0-D3(BJ)": 3.48, "r²SCAN-D4": 3.23, "B2GP-PLYP-D3(BJ)": 3.48, "CCSD(T)": 3.56}, "agreement": "They agree on its sign, and span 0.36 eV (10% of ωB97M-V's).", "of_which_eV": {"zero-point": -0.4, "spin–orbit": 0.0}}, {"dissociative ionisation": "e⁻ + EtNH2 → C2H5⁺ + NH2 + 2 e⁻", "eV": {"ωB97M-V": 11.59, "PBE0-D3(BJ)": 11.65, "r²SCAN-D4": 11.52, "B2GP-PLYP-D3(BJ)": 11.57, "CCSD(T)": 11.65}, "agreement": "They agree on its sign, and span 0.13 eV (1% of ωB97M-V's).", "of_which_eV": {"zero-point": -0.36, "spin–orbit": 0.0}, "dissociation_energy_of_EtNH2⁺_into_these_in_ωB97M-V_eV": 2.87}, {"dissociative ionisation": "e⁻ + EtNH2 → C2H5 + NH2⁺ + 2 e⁻", "eV": {"ωB97M-V": 14.7, "PBE0-D3(BJ)": 14.58, "r²SCAN-D4": 14.31, "B2GP-PLYP-D3(BJ)": 14.57, "CCSD(T)": 14.69}, "agreement": "They agree on its sign, and span 0.39 eV (3% of ωB97M-V's).", "of_which_eV": {"zero-point": -0.46, "spin–orbit": 0.0}, "dissociation_energy_of_EtNH2⁺_into_these_in_ωB97M-V_eV": 5.98}, {"dissociative attachment": "e⁻ + EtNH2 → C2H5⁻ + NH2", "eV": {"ωB97M-V": 3.84, "PBE0-D3(BJ)": 3.87, "r²SCAN-D4": 3.67, "B2GP-PLYP-D3(BJ)": 3.82, "CCSD(T)": 3.79}, "agreement": "They agree on its sign, and span 0.20 eV (5% of ωB97M-V's).", "of_which_eV": {"zero-point": -0.44, "spin–orbit": 0.0}}, {"dissociative attachment": "e⁻ + EtNH2 → C2H5 + NH2⁻", "eV": {"ωB97M-V": 2.92, "PBE0-D3(BJ)": 2.94, "r²SCAN-D4": 2.7, "B2GP-PLYP-D3(BJ)": 2.84, "CCSD(T)": 2.84}, "agreement": "They agree on its sign, and span 0.24 eV (8% of ωB97M-V's).", "of_which_eV": {"zero-point": -0.41, "spin–orbit": 0.0}}, {"ion pair": "e⁻ + EtNH2 → C2H5⁺ + NH2⁻ + e⁻", "eV": {"ωB97M-V": 10.92, "PBE0-D3(BJ)": 11.11, "r²SCAN-D4": 10.99, "B2GP-PLYP-D3(BJ)": 10.93, "CCSD(T)": 10.93}, "agreement": "They agree on its sign, and span 0.19 eV (2% of ωB97M-V's).", "of_which_eV": {"zero-point": -0.37, "spin–orbit": 0.0}}]}, {"parts": [{"species": "NHEt", "name": "ethylaminyl radical", "spins": {"NHEt": "doublet", "NHEt⁺": "singlet", "NHEt⁻": "singlet"}, "in_ωB97M-V_eV": {"adiabatic ionisation energy, to NHEt⁺ (rearranged)": 5.29, "adiabatic electron affinity": 0.52}, "notes": ["NHEt⁺ has 1 stretched or broken C–H bond (2.01 Å) and 1 new N–H contact at a bonding distance (1.02 Å).", "In the search's def2-SVP, the lowest form with the neutral's bonds is a triplet 4.3 eV higher, which may not be a minimum."]}, {"species": "H", "name": "hydrogen atom", "spins": {"H": "doublet", "H⁺": "singlet", "H⁻": "singlet"}, "in_ωB97M-V_eV": {"adiabatic ionisation energy": 13.45, "adiabatic electron affinity": 0.76}}], "thresholds": [{"bond dissociation energy at 0 K": "EtNH2 → NHEt + H", "eV": {"ωB97M-V": 4.18, "PBE0-D3(BJ)": 4.05, "r²SCAN-D4": 3.97, "B2GP-PLYP-D3(BJ)": 4.12, "CCSD(T)": 4.21}, "agreement": "They agree on its sign, and span 0.24 eV (6% of ωB97M-V's).", "of_which_eV": {"zero-point": -0.41, "spin–orbit": 0.0}}, {"dissociative ionisation": "e⁻ + EtNH2 → NHEt⁺ (rearranged) + H + 2 e⁻", "eV": {"ωB97M-V": 9.47, "PBE0-D3(BJ)": 9.43, "r²SCAN-D4": 9.43, "B2GP-PLYP-D3(BJ)": 9.43, "CCSD(T)": 9.57}, "agreement": "They agree on its sign, and span 0.14 eV (1% of ωB97M-V's).", "of_which_eV": {"zero-point": -0.28, "spin–orbit": 0.0}, "dissociation_energy_of_EtNH2⁺_into_these_in_ωB97M-V_eV": 0.75}, {"dissociative ionisation": "e⁻ + EtNH2 → NHEt + H⁺ + 2 e⁻", "eV": {"ωB97M-V": 17.64, "PBE0-D3(BJ)": 17.68, "r²SCAN-D4": 17.58, "B2GP-PLYP-D3(BJ)": 17.7, "CCSD(T)": 17.81}, "agreement": "They agree on its sign, and span 0.23 eV (1% of ωB97M-V's).", "of_which_eV": {"zero-point": -0.41, "spin–orbit": 0.0}, "dissociation_energy_of_EtNH2⁺_into_these_in_ωB97M-V_eV": 8.91}, {"dissociative attachment": "e⁻ + EtNH2 → NHEt⁻ + H", "eV": {"ωB97M-V": 3.66, "PBE0-D3(BJ)": 3.64, "r²SCAN-D4": 3.57, "B2GP-PLYP-D3(BJ)": 3.61, "CCSD(T)": 3.62}, "agreement": "They agree on its sign, and span 0.09 eV (2% of ωB97M-V's).", "of_which_eV": {"zero-point": -0.47, "spin–orbit": 0.0}}, {"dissociative attachment": "e⁻ + EtNH2 → NHEt + H⁻", "eV": {"ωB97M-V": 3.42, "PBE0-D3(BJ)": 3.46, "r²SCAN-D4": 3.29, "B2GP-PLYP-D3(BJ)": 3.61, "CCSD(T)": 3.48}, "agreement": "They agree on its sign, and span 0.32 eV (9% of ωB97M-V's).", "of_which_eV": {"zero-point": -0.41, "spin–orbit": 0.0}}, {"ion pair": "e⁻ + EtNH2 → NHEt⁺ (rearranged) + H⁻ + e⁻", "eV": {"ωB97M-V": 8.71, "PBE0-D3(BJ)": 8.85, "r²SCAN-D4": 8.75, "B2GP-PLYP-D3(BJ)": 8.92, "CCSD(T)": 8.84}, "agreement": "They agree on its sign, and span 0.21 eV (2% of ωB97M-V's).", "of_which_eV": {"zero-point": -0.28, "spin–orbit": 0.0}}]}, {"parts": [{"species": "CH3CHNH2", "spins": {"CH3CHNH2": "doublet", "CH3CHNH2⁺": "singlet", "CH3CHNH2⁻": "singlet"}, "in_ωB97M-V_eV": {"adiabatic ionisation energy": 5.63, "adiabatic electron affinity": -0.5}}, {"species": "H", "name": "hydrogen atom", "spins": {"H": "doublet", "H⁺": "singlet", "H⁻": "singlet"}, "in_ωB97M-V_eV": {"adiabatic ionisation energy": 13.45, "adiabatic electron affinity": 0.76}}], "thresholds": [{"bond dissociation energy at 0 K": "EtNH2 → CH3CHNH2 + H", "eV": {"ωB97M-V": 3.84, "PBE0-D3(BJ)": 3.68, "r²SCAN-D4": 3.63, "B2GP-PLYP-D3(BJ)": 3.77, "CCSD(T)": 3.89}, "agreement": "They agree on its sign, and span 0.26 eV (7% of ωB97M-V's).", "of_which_eV": {"zero-point": -0.38, "spin–orbit": 0.0}}, {"dissociative ionisation": "e⁻ + EtNH2 → CH3CHNH2⁺ + H + 2 e⁻", "eV": {"ωB97M-V": 9.47, "PBE0-D3(BJ)": 9.43, "r²SCAN-D4": 9.43, "B2GP-PLYP-D3(BJ)": 9.43, "CCSD(T)": 9.57}, "agreement": "They agree on its sign, and span 0.14 eV (1% of ωB97M-V's).", "of_which_eV": {"zero-point": -0.28, "spin–orbit": 0.0}, "dissociation_energy_of_EtNH2⁺_into_these_in_ωB97M-V_eV": 0.75}, {"dissociative ionisation": "e⁻ + EtNH2 → CH3CHNH2 + H⁺ + 2 e⁻", "eV": {"ωB97M-V": 17.29, "PBE0-D3(BJ)": 17.32, "r²SCAN-D4": 17.23, "B2GP-PLYP-D3(BJ)": 17.35, "CCSD(T)": 17.49}, "agreement": "They agree on its sign, and span 0.26 eV (2% of ωB97M-V's).", "of_which_eV": {"zero-point": -0.38, "spin–orbit": 0.0}, "dissociation_energy_of_EtNH2⁺_into_these_in_ωB97M-V_eV": 8.57}, {"dissociative attachment": "e⁻ + EtNH2 → CH3CHNH2⁻ + H", "eV": {"ωB97M-V": 4.34, "PBE0-D3(BJ)": 4.3, "r²SCAN-D4": 4.24, "B2GP-PLYP-D3(BJ)": 4.32, "CCSD(T)": 4.31}, "agreement": "They agree on its sign, and span 0.10 eV (2% of ωB97M-V's).", "of_which_eV": {"zero-point": -0.46, "spin–orbit": 0.0}}, {"dissociative attachment": "e⁻ + EtNH2 → CH3CHNH2 + H⁻", "eV": {"ωB97M-V": 3.08, "PBE0-D3(BJ)": 3.1, "r²SCAN-D4": 2.95, "B2GP-PLYP-D3(BJ)": 3.26, "CCSD(T)": 3.17}, "agreement": "They agree on its sign, and span 0.31 eV (10% of ωB97M-V's).", "of_which_eV": {"zero-point": -0.38, "spin–orbit": 0.0}}, {"ion pair": "e⁻ + EtNH2 → CH3CHNH2⁺ + H⁻ + e⁻", "eV": {"ωB97M-V": 8.71, "PBE0-D3(BJ)": 8.85, "r²SCAN-D4": 8.75, "B2GP-PLYP-D3(BJ)": 8.92, "CCSD(T)": 8.84}, "agreement": "They agree on its sign, and span 0.21 eV (2% of ωB97M-V's).", "of_which_eV": {"zero-point": -0.28, "spin–orbit": 0.0}}]}, {"parts": [{"species": "NH2CH2CH2", "spins": {"NH2CH2CH2": "doublet", "NH2CH2CH2⁺": "singlet", "NH2CH2CH2⁻": "singlet"}, "in_ωB97M-V_eV": {"adiabatic ionisation energy, to NH2CH2CH2⁺ (rearranged)": 5.17, "adiabatic electron affinity": 0.25}, "notes": ["NH2CH2CH2⁺ has 1 stretched or broken C–H bond (2.09 Å) and 1 new C–H contact at a bonding distance (1.10 Å).", "In the search's def2-SVP, the lowest form with the neutral's bonds is a triplet 3.8 eV higher, which may not be a minimum."]}, {"species": "H", "name": "hydrogen atom", "spins": {"H": "doublet", "H⁺": "singlet", "H⁻": "singlet"}, "in_ωB97M-V_eV": {"adiabatic ionisation energy": 13.45, "adiabatic electron affinity": 0.76}}], "thresholds": [{"bond dissociation energy at 0 K": "EtNH2 → NH2CH2CH2 + H", "eV": {"ωB97M-V": 4.3, "PBE0-D3(BJ)": 4.15, "r²SCAN-D4": 4.08, "B2GP-PLYP-D3(BJ)": 4.22, "CCSD(T)": 4.3}, "agreement": "They agree on its sign, and span 0.22 eV (5% of ωB97M-V's).", "of_which_eV": {"zero-point": -0.41, "spin–orbit": 0.0}}, {"dissociative ionisation": "e⁻ + EtNH2 → NH2CH2CH2⁺ (rearranged) + H + 2 e⁻", "eV": {"ωB97M-V": 9.47, "PBE0-D3(BJ)": 9.43, "r²SCAN-D4": 9.43, "B2GP-PLYP-D3(BJ)": 9.43, "CCSD(T)": 9.57}, "agreement": "They agree on its sign, and span 0.14 eV (1% of ωB97M-V's).", "of_which_eV": {"zero-point": -0.28, "spin–orbit": 0.0}, "dissociation_energy_of_EtNH2⁺_into_these_in_ωB97M-V_eV": 0.75}, {"dissociative ionisation": "e⁻ + EtNH2 → NH2CH2CH2 + H⁺ + 2 e⁻", "eV": {"ωB97M-V": 17.75, "PBE0-D3(BJ)": 17.79, "r²SCAN-D4": 17.69, "B2GP-PLYP-D3(BJ)": 17.79, "CCSD(T)": 17.91}, "agreement": "They agree on its sign, and span 0.22 eV (1% of ωB97M-V's).", "of_which_eV": {"zero-point": -0.41, "spin–orbit": 0.0}, "dissociation_energy_of_EtNH2⁺_into_these_in_ωB97M-V_eV": 9.03}, {"dissociative attachment": "e⁻ + EtNH2 → NH2CH2CH2⁻ + H", "eV": {"ωB97M-V": 4.05, "PBE0-D3(BJ)": 4.04, "r²SCAN-D4": 4.0, "B2GP-PLYP-D3(BJ)": 4.03, "CCSD(T)": 4.01}, "agreement": "They agree on its sign, and span 0.05 eV (1% of ωB97M-V's).", "of_which_eV": {"zero-point": -0.45, "spin–orbit": 0.0}}, {"dissociative attachment": "e⁻ + EtNH2 → NH2CH2CH2 + H⁻", "eV": {"ωB97M-V": 3.54, "PBE0-D3(BJ)": 3.57, "r²SCAN-D4": 3.4, "B2GP-PLYP-D3(BJ)": 3.71, "CCSD(T)": 3.58}, "agreement": "They agree on its sign, and span 0.31 eV (9% of ωB97M-V's).", "of_which_eV": {"zero-point": -0.41, "spin–orbit": 0.0}}, {"ion pair": "e⁻ + EtNH2 → NH2CH2CH2⁺ (rearranged) + H⁻ + e⁻", "eV": {"ωB97M-V": 8.71, "PBE0-D3(BJ)": 8.85, "r²SCAN-D4": 8.75, "B2GP-PLYP-D3(BJ)": 8.92, "CCSD(T)": 8.84}, "agreement": "They agree on its sign, and span 0.21 eV (2% of ωB97M-V's).", "of_which_eV": {"zero-point": -0.28, "spin–orbit": 0.0}}]}], "notes": ["In ωB97M-V the lowest dissociative ionisation here is e⁻ + EtNH2 → CH3CHNH2⁺ + H + 2 e⁻, at 9.47 eV. It's the lowest in the other methods too.", "In ωB97M-V the lowest dissociative attachment here is e⁻ + EtNH2 → C2H5 + NH2⁻, at 2.92 eV. It's the lowest in the other methods too."]}, "structures": [{"species": "EtNH2", "spin": "singlet", "in_ωB97X-D3(BJ)": {"parts": [{"part": "CH3", "count": 1, "distances_Å": {"C–H": [1.094, 1.095, 1.095]}, "Hirshfeld_charge_e": -0.01}, {"part": "CH2", "count": 1, "distances_Å": {"C–C": 1.528, "C–H": [1.095, 1.095]}, "Hirshfeld_charge_e": 0.05}, {"part": "NH2", "count": 1, "distances_Å": {"C–N": 1.462, "N–H": [1.014, 1.014]}, "Hirshfeld_charge_e": -0.04}], "zero_point_energy_eV": 2.54, "atoms_Å": "C 0.000 0.000 0.000; C 1.397 -0.372 0.495; N 2.488 -0.088 -0.436; H -0.063 1.071 -0.215; H -0.243 -0.542 -0.919; H -0.764 -0.240 0.746; H 1.432 -1.440 0.733; H 1.610 0.156 1.430; H 2.507 0.901 -0.661; H 2.341 -0.582 -1.308"}}, {"species": "EtNH2⁺", "spin": "doublet", "⟨S²⟩_in_ωB97M-V": 0.75, "starts_relaxed": {"by the learned potential": 48, "by DFT": 3}, "in_ωB97X-D3(BJ)": {"parts": [{"part": "CH3", "count": 1, "distances_Å": {"C–H": [1.09, 1.092, 1.092]}, "Hirshfeld_charge_e": 0.15, "Hirshfeld_spin": 0.01}, {"part": "CH2", "count": 1, "distances_Å": {"C–C": 1.513, "C–H": [1.109, 1.109]}, "Hirshfeld_charge_e": 0.28, "Hirshfeld_spin": 0.23}, {"part": "NH2", "count": 1, "distances_Å": {"C–N": 1.416, "N–H": [1.02, 1.021]}, "Hirshfeld_charge_e": 0.56, "Hirshfeld_spin": 0.76}], "zero_point_energy_eV": 2.46, "atoms_Å": "C 0.000 0.000 0.000; C -1.206 0.849 0.336; N -2.371 0.108 0.654; H 0.842 0.653 -0.229; H -0.190 -0.625 -0.875; H 0.284 -0.632 0.844; H -1.498 1.548 -0.474; H -1.041 1.541 1.187; H -3.244 0.574 0.899; H -2.375 -0.912 0.648"}}], "run_times": ["ωB97X-D3(BJ) relaxations of a neutral species, with its vibrations, and its single points in four functionals and with spin–orbit coupling, and its ions at that structure, its Hartree–Fock orbitals and its dipole in small fields, in PySCF, 9 runs (1 to 10 atoms): 6 to 280 s each on 4 vCPUs (AMD EPYC).", "CCSD(T) in a quadruple-zeta basis, in PySCF, 26 runs (1 to 10 atoms): 4 to 223 s each on 4 vCPUs (AMD EPYC, Intel Xeon).", "search over the ions' shapes, conformers and spins, with the learned potential OrbMol-v2, 8 runs (3 to 10 atoms): 16 to 93 s each on 4 vCPUs (AMD EPYC).", "ωB97X-D3(BJ) relaxations of a cation, with its vibrations, and its single points in four functionals and with spin–orbit coupling, in PySCF, 9 runs (1 to 10 atoms): 4 to 255 s each on 4 vCPUs (AMD EPYC).", "ωB97X-D3(BJ) relaxations of an anion, in PySCF (10 atoms): 29 s on 4 vCPUs (AMD EPYC).", "search over shapes, conformers and spins, with the learned potential OrbMol-v2, 3 runs (6 to 9 atoms): 18 to 29 s each on 4 vCPUs (AMD EPYC).", "ωB97X-D3(BJ) relaxations of an anion, with its vibrations, and its single points in four functionals and with spin–orbit coupling, in PySCF, 8 runs (1 to 9 atoms): 4 to 284 s each on 4 vCPUs (AMD EPYC, Intel Xeon)."]}